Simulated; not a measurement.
{"formula": "MnIrGa", "space_group": "P-62m", "property": "Mössbauer parameters", "of": {"nucleus": "193Ir"}, "method": {"name": "r²SCAN", "program": "dft", "known_error": "These runs use the DFT code's usual PAW data, as the ground state did."}, "notes": ["The hyperfine field rests on the calculated magnetic order, leaves out its orbital and dipolar parts, which can be as large, and isn't given as a value. It has hardly been tested at this nucleus, and may be several times off.", "Spin–orbit coupling is left out, which can move the gradients at and beside Ir. In our tests it moved some heavy elements' by next to nothing, and Bi's in Bi₂Se₃ by over half.", "The gradients are those of the magnetic state, whose order, uneven filling of the orbitals or slight distortion can give a site a gradient or an asymmetry that the structure's symmetry forbids.", "The remaining notes are on the crystal's structure and ground state.", "r²SCAN can give a metal moments that are too large, or that the real one lacks, and can choose the wrong order.", "r²SCAN's large moments on Mn made several metals' volumes over 5% too large in our tests."], "caution": "Some of these results are doubtful; see the notes after them.", "structure": {"cell": {"a": 7.208, "c": 2.904}, "sites": [["Mn", "3f", 0.3819, 0, 0], ["Ir", "1a", 0, 0, 0], ["Ir", "2d", "1/3", "2/3", 0.5], ["Ga", "3g", 0.7107, 0, 0.5]], "relaxed_in": "r²SCAN", "starting_structure": "a calculated one from the Alexandria database"}, "values": {"sites": {"Ir1": {"isomer_shift_mm_per_s": -0.01, "quadrupole_splitting_mm_per_s": 0.39, "Vzz_1e21_V_per_m2": 2.54, "asymmetry": 0, "Vzz_axis": "along c", "contact_hyperfine_field_T": null}, "Ir2": {"isomer_shift_mm_per_s": 0.47, "quadrupole_splitting_mm_per_s": 0.94, "Vzz_1e21_V_per_m2": 6.11, "asymmetry": 0, "Vzz_axis": "along c", "contact_hyperfine_field_T": null}}, "mean_isomer_shift_mm_per_s": 0.31}, "ground_state": {"method": "r²SCAN", "program": "dft", "energy_above_hull_meV_per_atom": 0, "magnetic_order": "antiferromagnetic"}, "notes_on_the_results": {"notes": ["The parameters are for atoms at rest. Velocities are for the γ ray of 73 keV. The splitting has the sign of eQVzz, for the ground level's tabulated quadrupole moment Q of +751 mb (Stone, IAEA, INDC(NDS)-0833, 2021). A site's number counts its element's sites in the structure's order.", "At Ir1, a coarser mesh of k-points changes the quadrupole splitting by 0.05 mm/s.", "At Ir1 the calculation gives a contact hyperfine field of size 58.6 T.", "At Ir2 the calculation gives a contact hyperfine field of zero.", "By Löwdin's projections in the DFT code, Ir1's d orbitals hold 8.17 electrons, and dxy + dx²−y² − (dxz + dyz)/2 − dz² is +0.10, with z along the axis of Vzz; Ir2's d orbitals hold 8.16 electrons, and dxy + dx²−y² − (dxz + dyz)/2 − dz² is +0.05, with z along the axis of Vzz. These counts move charge from anions to cations, so they compare only between sites with like neighbours, and to about 0.03 electron. A positive imbalance makes Vzz more positive, but uneven p orbitals, which aren't counted, often outweigh it.", "The isomer shift is against Ir metal, from the density at the nucleus by a straight line that is fitted to the measured shifts of 7 sites. So few sites make the known error itself unsure, and five of them are complex ions, which we calculated in salts of our own choice."]}, "run_times": {"this_property": ["r²SCAN single point with electric field gradients (18 atoms, 891 k-points, spin-polarised): 2.2 min on 16 vCPUs (Intel Xeon).", "r²SCAN single point with electric field gradients on a coarser k-mesh as a check (18 atoms, 441 k-points, spin-polarised): 2.5 min on 4 vCPUs (Intel Xeon).", "r²SCAN single point (18 atoms, 441 k-points, spin-polarised): 3.2 min on 16 vCPUs (Intel Xeon).", "Together these used 96 vCPU-minutes."]}}